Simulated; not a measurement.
{"formula": "Pb2AcUS6", "space_group": "R3", "property": "refractive index and optical absorption", "method": {"name": "r²SCAN+rVV10 by independent particles, moved to HSE06's gap, without excitons, local fields, phonons or spin–orbit coupling", "program": "dft", "known_error": "We have no test on magnets, and in our tests on 54 other crystals with direct gaps over 1.2 eV, it missed the refractive index measured below the gap by 3% on average."}, "notes": ["In a magnet one shift for all transitions is crude, and those within an ion's own shell, which colour many such crystals, are missing. With Pb and uranium, spin–orbit coupling could lower the edge by anything from almost nothing to about 1.2 eV, and no value from this spectrum is corrected for that. If p, d or f levels of Pb and uranium form a band edge, spin–orbit coupling mixes them, which can brighten a weak or forbidden transition, though not one that parity forbids, and can shrink the spread between polarisations. r²SCAN+rVV10 misplaces the f levels of uranium, so the transitions from or to them are unreliable.", "Spin–orbit coupling, which is left out, splits a partly filled f shell, and may change the gap and this spectrum markedly.", "The onsets share the error of HSE06's gap. We have no test on such magnets, and in our tests on four magnetic dioxides of actinides HSE06 missed the measured gap by 0.3 eV on average.", "The remaining notes are on the crystal's structure and ground state.", "A partly filled 5f shell has several states in r²SCAN, and a calculation can end in one that is up to 0.1 eV per atom above the lowest, with another gap and another ranking of the magnetic orders.", "The ground state's moments on uranium are the spins alone, without the orbital moments that spin–orbit coupling brings. The real moments on uranium, and their order, may be quite different, or they may vanish.", "r²SCAN puts the filled 5f levels of uranium too high and the empty ones too low, so the real gap may be much wider than r²SCAN's.", "With spin–orbit coupling a gap in r²SCAN+rVV10 is usually too narrow, so it needn't be nearer the real one than the gap without.", "r²SCAN+rVV10 can choose the wrong magnetic order, or give one to a crystal that really has none."], "caution": "Some of these results are doubtful; see the notes after them.", "values": {"refractive_index_at_long_wavelengths": 2.66, "electronic_permittivity": 7.07, "refractive_index_at_589_nm": 2.98, "refractive_index_at_589_nm_by_polarisation": {"across c": 3.03, "along c": 2.88}, "birefringence_at_long_wavelengths": 0.089, "birefringence_at_589_nm": 0.15, "abbe_number": null, "onset_of_direct_absorption_at_1_per_μm_eV": 2.21, "onset_above_band_gap_eV": 0.05, "onset_of_direct_absorption_at_10_per_μm_eV": 2.59, "direct_absorption_at_589_nm_per_μm": 0, "efficiency_of_an_ideal_solar_cell_0.5_μm_thick_by_direct_absorption_percent": 15.1}, "structure": {"cell": {"a": 7.315, "c": 18.573}, "sites": [["Pb", "3a", 0, 0, 0], ["Pb", "3a", 0, 0, 0.4922], ["Ac", "3a", 0, 0, 0.2078], ["U", "3a", 0, 0, 0.6986], ["S", "9b", 0.0038, 0.3844, 0.437], ["S", "9b", 0.0568, 0.6708, 0.2749]], "relaxed_in": "r²SCAN+rVV10", "starting_structure": "a calculated one from the Alexandria database"}, "ground_state": {"method": "r²SCAN+rVV10", "program": "dft", "energy_above_hull_meV_per_atom": 95, "magnetic_order": "antiferromagnetic"}, "notes_on_the_results": {"notes": ["Every transition is moved up by 0.73 eV, which makes the least direct gap 2.18 eV, as in HSE06. The band gap in HSE06 is 2.16 eV, and without phonons nothing is absorbed between the two.", "The transition across r²SCAN+rVV10's least direct gap is weak: its Kane energy 2|p|²/m is 0.02 eV, as a mean over polarisations (0.04 across c and 0.00 along c). The first transition at that point whose mean Kane energy is 1 eV or more lies 2.62 eV higher.", "Some polarisation reaches 1 per μm at 2.18 eV, and at 2.47 eV all of them do, a spread of 0.29 eV. By axis, it is first reached at 2.19 eV across c and 2.30 eV along c. In between, the strongest absorption falls back to 0.29 per μm, at 2.38 eV.", "Up to 9 eV, the mean ε₂, smoothed by 0.1 eV, has peaks of 5.3 at 3.5 eV and 14 at 5.1 eV.", "The mean index rises by 0.4678 from 656 to 486 nm, for an Abbe number of 4.2, which doesn't count, since the crystal absorbs at or near those wavelengths.", "Sunlight (AM1.5G) offers 11.4 mA/cm² above the band gap of 2.16 eV, of which a film 500 nm thick on a mirror, with no reflection at its front, absorbs 8.8. With only the radiative loss of a perfect absorber with that gap, a film's efficiency would be 15.1%.", "The order of its spins splits polarisations that the given structure makes alike, so the spread of the onsets is unsure, and the birefringence may owe something to that order.", "The remaining notes are on the crystal's structure and ground state.", "The spins lie 7.3 Å or more apart and hardly couple, so they would be paramagnetic at all but the lowest temperatures."]}, "run_times": {"this_property": ["HSE06 single point with band energies, 2 runs (20 atoms, 12 k-points, bands at 4 k-points, spin-polarised): 14 to 17 min each on 32 vCPUs (Intel Xeon).", "PBEsol+U single point, 2 runs (20 atoms, 4 k-points, spin-polarised): 45 to 49 s each on 4 vCPUs (Intel Xeon).", "PBEsol+U search for the lowest filling of the orbitals (20 atoms, 4 k-points, spin-polarised, light settings): 44 s on 4 vCPUs (Intel Xeon).", "HSE06 single point with band energies, with its SCF unconverged (20 atoms, 12 k-points, bands at 4 k-points, spin-polarised): 3.9 min on 32 vCPUs (Intel Xeon).", "r²SCAN+rVV10 single point with independent-particle optics, 2 runs (20 atoms, 100 k-points, spin-polarised): 2.4 min (1 k-point for the optics, 80 empty bands) and 4.0 h (150 empty bands, k·p interpolation between the k-points) on 16 vCPUs.", "Together these used 84 vCPU-hours."]}}